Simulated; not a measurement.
{"formula": "CuHgSeBr", "space_group": "Pmma", "property": "point defect", "of": {"defect": "Cu vacancy"}, "method": {"name": "HSE06 supercell at one k-point, with the atoms held where r²SCAN+rVV10 left them after a search in PBEsol, and corrected for its size", "program": "VASP 6.6.1, with our DFT code for the band gap and the permittivities, and pydefect 0.10.1 for the correction", "known_error": "This sort of defect wasn't checked systematically, but donors' levels deeper than 0.1 eV were 0.3 eV from measured ones on average, and anion vacancies' 0.5 eV; it binds localised holes less deeply than our study in r²SCAN, by up to 2 eV in the widest gaps."}, "notes": ["Charges from +1 to −1 were calculated, in a supercell of 48 atoms whose images lie 9.6 Å apart. There, at one mean-value k-point, away from Γ, VASP relaxed five defect structures with PBEsol, and then, with r²SCAN+rVV10, the best at each charge that the defect held. A relaxation stops, often at its first step in the second functional, once it is predicted to gain under 4 meV more in the first or 8 meV in the second, and that gain is counted. One that runs out of steps may have up to 50 meV left. The size correction (after Kumagai and Oba) uses a static permittivity of 9.1 to 13.5 by axis.", "A shallow level's depth isn't the hybrid's own, since the model takes its mass and permittivity from the study in r²SCAN.", "The remaining notes are on the crystal's structure and ground state.", "r²SCAN binds monovalent Cu in halides too weakly against divalent Cu and the metal, by 0.3 to 0.5 eV for each Cu atom in our tests against measurement. So it makes the real CuCl, CuBr and CuI unstable, and halides with less Cu too stable.", "r²SCAN+rVV10 puts Cu's and Ag's filled d levels too high, so such a compound's gap is typically 0.6 to 1.1 eV too narrow, and can close."], "caution": "Some of these results are doubtful; see the notes after them.", "structure": {"cell": {"a": 9.883, "b": 4.264, "c": 9.631}, "sites": [["Cu", "4i", 0.1109, 0, 0.279], ["Hg", "2b", 0, 0.5, 0], ["Hg", "2f", 0.25, 0.5, 0.7152], ["Se", "4j", -0.004, 0.5, 0.7399], ["Br", "2e", 0.25, 0, 0.0486], ["Br", "2e", 0.25, 0, 0.4878]], "relaxed_in": "r²SCAN+rVV10", "starting_structure": "a measured one from the Crystallography Open Database"}, "values": {"host_band_gap_eV": 1.82, "stable_charges": [0, -1], "further_charges_may_be_stable": true, "transition_levels": [{"charges": "0/-1", "above_valence_band_eV": 0.11, "below_conduction_band_eV": 1.71, "kind": "shallow acceptor"}]}, "ground_state": {"method": "r²SCAN+rVV10", "program": "our DFT code", "energy_above_hull_meV_per_atom": 23, "magnetic_order": "none"}, "notes_on_the_results": {"notes": ["VASP then ran HSE06 on two of the defect's structures and on the perfect cell, with the atoms held. Those are the states that were stable in r²SCAN or might become so, and the hybrid hasn't tested any other charge. The valence-band top is the perfect cell's highest level, moved by r²SCAN's step from its k-point to the true top, and the gap of 1.8 eV is HSE06's by our DFT code. These values leave out spin–orbit coupling, which hardly changes the ground state's gap.", "As the Fermi level rises through the gap, the defect's charge goes from 0 to −1. (0/−1) is shallow: no deeper state of its hole was found, and a hydrogen-like model with a calculated band mass of 0.98 free-electron masses binds it by roughly 0.11 eV. No positive state was found to be stable in the gap (but no starting structure put a second hole into the first one's distortion).", "Counting from the valence-band top, the study from r²SCAN+rVV10's energies, in the same gap, has (0/−1) at 0.18 eV. That study's energy at a charge of 0 isn't plain r²SCAN's, whose self-interaction tends to spread a carrier. The trapped hole's energy is taken from its orbital, as calculated in the same structure without that carrier.", "At a charge of −1, its 2 nearest Se (at first 2.39 Å away) move about 0.1 Å inwards, its 2 nearest Br (at first 2.44 to 2.61 Å away) move by up to 0.1 Å outwards and 0.1 Å inwards, and its nearest Cu (at first 2.75 Å away) moves by under 0.05 Å on average.", "In HSE06 some of the charge is in a band at a charge of 0, so that state is left out.", "These further numbers aren't settled. A state at a charge of 0 isn't counted, since some of the charge is in a band. If it is counted, then by HSE06's own states, at 0 and −1, (0/−1) lies 0.16 eV above the valence-band top. The energy of so spread a hole depends on the cell. At its one k-point, the perfect crystal's highest filled level lies 0.12 eV below the valence-band top, and the hole gains up to 0.11 eV by exchange with itself."]}, "run_times": {"this_property": ["Our DFT code, r²SCAN single point, 2 runs (16 atoms): 16 s (24 k-points) and 31 s (108 k-points) on 4 vCPUs (AMD EPYC).", "Our DFT code, r²SCAN single point with band energies (16 atoms, 72 k-points, bands at 81 k-points): 34 s on 16 vCPUs (AMD EPYC).", "Our DFT code, r²SCAN single point with band energies (16 atoms, 72 k-points, bands at 4 k-points): 26 s on 4 vCPUs (AMD EPYC).", "Our DFT code, HSE06 single point with band energies (16 atoms, 63 k-points, bands at 2 k-points): 2.1 min on 32 vCPUs (AMD EPYC).", "Our DFT code, r²SCAN single point with band energies (16 atoms, 63 k-points, bands at 4 k-points): 15 s on 4 vCPUs (AMD EPYC).", "Our DFT code, r²SCAN DFPT Γ-point phonons, permittivity and Born charges with their ground state (16 atoms, 72 k-points, further k-points of its own for the field's response): 3.1 min on 16 vCPUs (AMD EPYC).", "pydefect, finite-size charge corrections, 10 runs: 2 to 3 s each on 4 vCPUs (AMD EPYC), summing to 24 s.", "Its runs, timed or not, include those on the perfect crystal, and the semilocal search for the defect's structures."]}}